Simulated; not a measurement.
{"formula": "Ba8Sb4OF2", "space_group": "I4/mmm", "property": "phonon spectrum", "method": {"name": "harmonic phonons by finite displacements in r²SCAN+rVV10", "program": "Our DFT code for the forces and phonopy 4.13 for the interpolation, with our own scripts for the force constants and sums", "known_error": "In our tests of r²SCAN, 11 of 136 crystals with a measured structure had an imaginary mode, and in 7 crystals whose lowest mode was at 20i to 73i cm⁻¹, VASP's lay within 9 cm⁻¹ of it."}, "notes": ["The force constants are from frozen waves at 4 distinct wavevectors, on a superlattice that is at least 10 Å across.", "The LO–TO splitting is from Born charges and ε∞ found by perturbation theory in our DFT code with r²SCAN.", "The optical frequencies at Γ are without the shift of the longitudinal modes.", "The zone's boundary is listed only where a wave doubles the cell.", "The dispersion's lines are in the reciprocal axes of the conventional cell, and run from Γ up to the wave that doubles the primitive cell. A point with * is interpolated, which is least sure for the lowest branches, and can make a real mode imaginary. At ζ = 0 the longitudinal modes have their shift for that direction. A mode with * that lies below the lowest calculated one may be the interpolation's own error.", "A negative frequency is an imaginary one.", "Wavevectors q are in the reciprocal axes of the conventional cell.", "The values leave out spin–orbit coupling.", "The remaining notes are on the crystal's structure and ground state.", "Without spin–orbit coupling, a narrow gap in r²SCAN+rVV10 of a compound of Sb, Te, Hg or Tl can be too wide as well as too narrow.", "With spin–orbit coupling a gap in r²SCAN+rVV10 is usually too narrow, so it needn't be nearer the real one than the gap without."], "caution": "Some of these results are doubtful; see the notes after them.", "structure": {"cell": {"a": 5.191, "c": 37.855}, "sites": [["Ba", "4c", 0, 0.5, 0], ["Ba", "4d", 0, 0.5, 0.25], ["Ba", "4e", 0, 0, 0.0841], ["Ba", "4e", 0, 0, 0.3411], ["Sb", "4e", 0, 0, 0.179], ["Sb", "4e", 0, 0, 0.4333], ["O", "2a", 0, 0, 0], ["F", "4e", 0, 0, 0.2718]], "relaxed_in": "r²SCAN+rVV10", "starting_structure": "a calculated one, made by putting other elements into a structure from the Materials Project or the Crystallography Open Database and relaxing it with the learned potential PET-OMat"}, "values": {"has_imaginary_modes": true, "most_imaginary_frequency_cm-1": -90, "most_imaginary_at": "q = (1/2, 0, 1/2)", "highest_frequency_cm-1": 378, "optical_frequencies_at_gamma_cm-1": [-88, 25, 25, 36, 36, 44, 52, 54, 54, 54, 54, 60, 64, 64, 66, 71, 71, 76, 76, 80, 80, 83, 83, 93, 100, 103, 104, 104, 106, 107, 107, 131, 135, 151, 192, 192, 197, 197, 229, 229, 259, 277], "highest_longitudinal_frequency_at_gamma_cm-1": 291, "frequencies_at_zone_boundary_cm-1": {"q = (1/2, 0, 1/2)": [-90, 47, 47, 49, 51, 52, 52, 54, 55, 60, 60, 69, 69, 70, 73, 74, 79, 82, 85, 87, 87, 87, 88, 89, 91, 91, 95, 99, 99, 106, 106, 109, 110, 119, 125, 126, 142, 195, 195, 216, 216, 248, 258, 258, 376], "q = (0, 0, 1)": [-65, 15, 15, 16, 16, 31, 36, 40, 40, 44, 49, 49, 52, 60, 60, 61, 61, 71, 71, 76, 76, 79, 80, 80, 83, 83, 95, 97, 104, 104, 105, 107, 107, 128, 131, 138, 161, 192, 192, 197, 197, 229, 229, 259, 291], "q = (1/2, 1/2, 0)": [-50, 40, 43, 43, 44, 52, 53, 57, 57, 59, 60, 65, 69, 71, 74, 74, 75, 76, 77, 77, 77, 77, 79, 79, 85, 88, 88, 92, 94, 94, 105, 110, 124, 125, 147, 147, 171, 198, 198, 224, 224, 255, 255, 378, 378]}, "dispersion_cm-1": {"(ζ, 0, 0)": {"ζ = 0": [-88, 0, 0, 0, 25, 25, 36, 36, 44, 53, 54, 54, 54, 56, 60, 64, 64, 66, 71, 71, 76, 79, 80, 83, 83, 93, 96, 100, 103, 104, 106, 107, 107, 119, 131, 135, 151, 191, 197, 197, 201, 229, 259, 259, 276], "ζ = 1/2*": [-90, 47, 47, 49, 51, 52, 52, 54, 55, 59, 60, 69, 69, 70, 71, 76, 79, 81, 86, 86, 87, 87, 89, 89, 91, 92, 95, 99, 99, 106, 107, 109, 110, 119, 125, 126, 142, 195, 195, 216, 216, 247, 258, 258, 376], "ζ = 3/4*": [-94, 35, 35, 36, 38, 46, 47, 49, 50, 56, 61, 61, 63, 63, 63, 68, 71, 73, 74, 78, 81, 83, 86, 86, 93, 93, 96, 100, 102, 102, 105, 116, 118, 120, 126, 129, 136, 193, 197, 202, 219, 238, 259, 263, 324], "ζ = 1": [-65, 15, 15, 16, 16, 31, 36, 40, 40, 44, 49, 49, 52, 60, 60, 61, 61, 71, 71, 76, 76, 79, 80, 80, 83, 83, 95, 97, 104, 104, 105, 107, 107, 128, 131, 138, 161, 192, 192, 197, 197, 229, 229, 259, 291]}, "(ζ, ζ, 0)": {"ζ = 0": [-88, 0, 0, 0, 25, 25, 36, 36, 44, 53, 54, 54, 54, 56, 60, 64, 64, 66, 71, 71, 76, 79, 80, 83, 83, 93, 96, 100, 103, 104, 106, 107, 107, 119, 131, 135, 151, 191, 197, 197, 201, 229, 259, 259, 276], "ζ = 1/8*": [-93, 21, 22, 35, 39, 39, 41, 43, 43, 51, 57, 57, 60, 62, 65, 67, 67, 70, 73, 74, 78, 83, 85, 86, 87, 94, 99, 101, 103, 104, 105, 110, 115, 122, 126, 128, 142, 192, 197, 200, 216, 253, 259, 268, 283], "ζ = 1/4*": [-84, 35, 39, 42, 45, 47, 48, 51, 55, 59, 59, 65, 67, 67, 69, 75, 75, 75, 80, 80, 80, 86, 87, 89, 91, 92, 96, 96, 97, 99, 105, 116, 117, 123, 128, 133, 143, 195, 197, 208, 224, 257, 259, 308, 329], "ζ = 1/2": [-50, 40, 43, 43, 44, 52, 53, 57, 57, 59, 60, 65, 69, 71, 74, 74, 75, 76, 77, 77, 77, 77, 79, 79, 85, 88, 88, 92, 94, 94, 105, 110, 124, 125, 147, 147, 171, 198, 198, 224, 224, 255, 255, 378, 378]}, "(0, 0, ζ)": {"ζ = 0": [-64, 0, 0, 0, 25, 25, 36, 36, 44, 53, 54, 54, 54, 54, 61, 64, 64, 66, 71, 71, 76, 76, 80, 80, 83, 83, 93, 100, 104, 104, 106, 107, 107, 128, 134, 135, 162, 191, 191, 197, 197, 229, 229, 259, 291], "ζ = 1/2*": [-65, 8, 8, 17, 22, 22, 38, 38, 44, 50, 51, 51, 53, 58, 58, 63, 63, 71, 71, 75, 76, 76, 80, 80, 83, 83, 94, 98, 104, 104, 106, 107, 107, 128, 132, 137, 161, 191, 191, 197, 197, 229, 229, 259, 291], "ζ = 11/12*": [-65, 14, 14, 17, 17, 30, 38, 40, 40, 44, 49, 49, 53, 60, 60, 61, 61, 71, 71, 76, 76, 79, 80, 80, 83, 83, 95, 97, 104, 104, 105, 107, 107, 128, 131, 138, 161, 192, 192, 197, 197, 229, 229, 259, 291], "ζ = 1": [-65, 15, 15, 16, 16, 31, 36, 40, 40, 44, 49, 49, 52, 60, 60, 61, 61, 71, 71, 76, 76, 79, 80, 80, 83, 83, 95, 97, 104, 104, 105, 107, 107, 128, 131, 138, 161, 192, 192, 197, 197, 229, 229, 259, 291]}}, "density_of_states": {"bin_width_cm-1": 20, "percent_of_modes": [0, 3, 17, 21, 20, 9, 7, 2, 0, 5, 2, 2, 4, 1, 1, 0, 0, 1, 1], "percent_imaginary": 2.2}, "mean_frequency_cm-1": null, "zero_point_energy_meV_per_atom": null, "vibrational_entropy_J_per_K_mol_atoms": null, "isochoric_heat_capacity_J_per_K_mol_atoms": null}, "ground_state": {"method": "r²SCAN+rVV10", "program": "our DFT code", "energy_above_hull_meV_per_atom": 7, "magnetic_order": "none"}, "notes_on_the_results": {"notes": ["There are imaginary modes at 4 of the 4 wavevectors that were calculated. The lowest calculated mode is 90i cm⁻¹ at q = (1/2, 0, 1/2). It has 65% of its kinetic energy on O and 29% on Ba, and moves the atoms mostly along c. O moves furthest. So the crystal would distort at 0 K, unless zero-point motion prevents it. Heat can make such a structure stable, which harmonic phonons can't show.", "The sums over the modes don't count as values, since they need every mode to be real. With every imaginary mode, which is 2.2% of all, taken as a real one of the same size, the sums over the zone give a mean frequency of 110 cm⁻¹, a zero-point energy of 20.5 meV per atom, and at 298 K an entropy of 45.3 and a heat capacity of 24.2 J/(K·mol of atoms). The lowest gap in the spectrum runs from 171 to 191 cm⁻¹."]}, "run_times": {"this_property": ["Our DFT code, r²SCAN+rVV10 single point, 48 runs: from 11 s (15 atoms, 200 k-points) to 2.5 min (30 atoms, 100 k-points) on 16 vCPUs (AMD EPYC), summing to 59 min.", "Our DFT code, r²SCAN DFPT permittivity and Born charges with their ground state (15 atoms, 81 k-points, further k-points of its own for the field's response): 88 s on 16 vCPUs (AMD EPYC).", "phonopy, phonon spectrum and thermal properties from given force constants (15 atoms): 5 s on 4 vCPUs (Intel Xeon).", "phonopy, phonon density of states from given force constants (15 atoms): 2 s on 4 vCPUs (Intel Xeon).", "phonopy, phonon dispersion from given force constants (15 atoms): 1 s on 4 vCPUs (Intel Xeon).", "Together these used 16 vCPU-hours."]}}